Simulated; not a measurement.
{"series": "Permittivity and gap: rutile TiO₂ with 1 Al for Ti and 1 interstitial H in 8 formula units, in the lowest arrangement found, as a (hkl) film at +2% biaxial strain", "what_changes": "the film's plane", "about": "These values are gathered from the members' own records, and the series may have further members that aren't given here. A pair of members is compared in the methods that have both. The methods disagree on it if two put it in opposite orders, each by more than any stated margin, and it's otherwise too close to tell if one is within that margin. Signs are counted likewise. A percentage is null where the mean size is within the margin. Agreement between methods doesn't show that they're right.", "quantities": [{"quantity": "1000 over the static permittivity normal to the film", "methods_and_checks": ["DFT in VASP at 0 K, in small ordered cells, from structures that the learned potential PET-MAD proposed. Each functional has its own relaxations. A ferroelectric cell's permittivity is that of one frozen domain. So a dopant or strain that makes it more polar can lower it here, and yet raise it at room temperature, by bringing the Curie point nearer. No such permittivity has a check against measurements. Of the checks against measurements that bear on such cells, r²SCAN+rVV10 passed 1 and missed 4, as the members' records say. It missed the check of changes with doping and alloying. A doped cell is one arrangement in one shape of cell, either of which can decide the sign of a change. Undoped rutile TiO₂ is much too soft here. Its permittivity in r²SCAN+rVV10 is about 270 along a and 440 along c, against a measured 90 and 167 at room temperature, and 115 and 251 at 4 K (Samara and Peercy). So it probably turns polar too readily with strain or dopants. In PBEsol even the stress-free crystal distorts, by its vibration at (½, ½, ¼), which the real one doesn't."], "members": [{"member": "(001)", "note": "By formal charges, its ions' shifts give a polarisation in µC/cm² of 13.6 in r²SCAN+rVV10, 15.6 in PBEsol and 12.1 in the LDA. Its own record lists a doubt.", "r²SCAN+rVV10": 6.9, "PBEsol": 5.5, "LDA": 6.5}, {"member": "(110)", "note": "By formal charges, its ions' shifts give a polarisation in µC/cm² of 15.6 in r²SCAN+rVV10, 20.1 in PBEsol and 16.1 in the LDA. Its own record lists a doubt.", "r²SCAN+rVV10": 9.6, "PBEsol": 9.6, "LDA": 12.3}], "agreement": {"margin": 0.3, "all methods": {"on_each_member's_sign": {"agree": 2, "disagree": 0}, "on_each_pair's_order": {"agree": 1, "disagree": 0}}, "PBEsol against r²SCAN+rVV10": {"on_each_member's_sign": {"agree": 2, "disagree": 0}, "on_each_pair's_order": {"agree": 1, "disagree": 0}, "mean_difference": -0.7, "mean_absolute_difference_as_percent_of_the_mean_size": 8.5, "mean_absolute_difference_in_changes_between_members_as_percent_of_their_mean_size": 51.9}, "LDA against r²SCAN+rVV10": {"on_each_member's_sign": {"agree": 2, "disagree": 0}, "on_each_pair's_order": {"agree": 1, "disagree": 0}, "mean_difference": 1.15, "mean_absolute_difference_as_percent_of_the_mean_size": 18.8, "mean_absolute_difference_in_changes_between_members_as_percent_of_their_mean_size": 114.8}}}, {"quantity": "1000 over the mean static permittivity", "methods_and_checks": ["DFT in VASP at 0 K, in small ordered cells, from structures that the learned potential PET-MAD proposed. Each functional has its own relaxations. A ferroelectric cell's permittivity is that of one frozen domain. So a dopant or strain that makes it more polar can lower it here, and yet raise it at room temperature, by bringing the Curie point nearer. No such permittivity has a check against measurements. Of the checks against measurements that bear on such cells, r²SCAN+rVV10 passed 1 and missed 4, as the members' records say. It missed the check of changes with doping and alloying. A doped cell is one arrangement in one shape of cell, either of which can decide the sign of a change. Undoped rutile TiO₂ is much too soft here. Its permittivity in r²SCAN+rVV10 is about 270 along a and 440 along c, against a measured 90 and 167 at room temperature, and 115 and 251 at 4 K (Samara and Peercy). So it probably turns polar too readily with strain or dopants. In PBEsol even the stress-free crystal distorts, by its vibration at (½, ½, ¼), which the real one doesn't."], "members": [{"member": "(001)", "note": "By formal charges, its ions' shifts give a polarisation in µC/cm² of 13.6 in r²SCAN+rVV10, 15.6 in PBEsol and 12.1 in the LDA. Its own record lists a doubt.", "r²SCAN+rVV10": 9.5, "PBEsol": 9.3, "LDA": 9.2}, {"member": "(110)", "note": "By formal charges, its ions' shifts give a polarisation in µC/cm² of 15.6 in r²SCAN+rVV10, 20.1 in PBEsol and 16.1 in the LDA. Its own record lists a doubt.", "PBEsol": 7.4, "LDA": 6.1}]}, {"quantity": "the permittivity between fields of ±1 MV/cm normal to the film", "methods_and_checks": ["DFT in VASP at 0 K, in small ordered cells, from structures that the learned potential PET-MAD proposed. Each functional has its own relaxations. Of the checks against measurements that bear on such cells, r²SCAN+rVV10 passed none and missed 1, as the members' records say. A doped cell is one arrangement in one shape of cell, either of which can decide the sign of a change."], "members": [{"member": "(001)", "note": "Its own record lists a doubt.", "r²SCAN+rVV10": 134.0, "PBEsol": 164.0, "LDA": 140.0}, {"member": "(110)", "note": "Its own record lists a doubt.", "r²SCAN+rVV10": 91.3, "PBEsol": 94.4, "LDA": 78.7}], "agreement": {"margin": 4.0, "all methods": {"on_each_member's_sign": {"agree": 2, "disagree": 0}, "on_each_pair's_order": {"agree": 1, "disagree": 0}}, "PBEsol against r²SCAN+rVV10": {"on_each_member's_sign": {"agree": 2, "disagree": 0}, "on_each_pair's_order": {"agree": 1, "disagree": 0}, "mean_difference": 16.6, "mean_absolute_difference_as_percent_of_the_mean_size": 14.7, "mean_absolute_difference_in_changes_between_members_as_percent_of_their_mean_size": 63.0}, "LDA against r²SCAN+rVV10": {"on_each_member's_sign": {"agree": 2, "disagree": 0}, "on_each_pair's_order": {"agree": 1, "disagree": 0}, "mean_difference": -3.3, "mean_absolute_difference_as_percent_of_the_mean_size": 8.3, "mean_absolute_difference_in_changes_between_members_as_percent_of_their_mean_size": 43.6}}}, {"quantity": "the gap, in eV", "methods_and_checks": ["DFT in VASP at 0 K, in small ordered cells, from structures that the learned potential PET-MAD proposed. Each functional has its own relaxations, but for the hybrids and any G₀W₀, which are on the r²SCAN+rVV10 structures. Of the checks against measurements that bear on such cells, HSE06 passed 1 and missed none, as the members' records say. A doped cell is one arrangement in one shape of cell, either of which can decide the sign of a change."], "members": [{"member": "(001)", "note": "Its own record lists a doubt.", "r²SCAN+rVV10": 2.54, "PBEsol": 2.2, "LDA": 2.15, "HSE06": 3.74, "dielectric-dependent hybrid": 3.57}, {"member": "(110)", "note": "Its own record lists a doubt.", "r²SCAN+rVV10": 2.54, "PBEsol": 2.21, "LDA": 2.17, "HSE06": 3.73, "dielectric-dependent hybrid": 3.53}], "agreement": {"margin": 0.02, "all methods": {"on_each_member's_sign": {"agree": 2, "disagree": 0}, "on_each_pair's_order": {"agree": 0, "disagree": 0, "too_close_to_tell": 1}}, "PBEsol against r²SCAN+rVV10": {"on_each_member's_sign": {"agree": 2, "disagree": 0}, "on_each_pair's_order": {"agree": 0, "disagree": 0, "too_close_to_tell": 1}, "mean_difference": -0.335, "mean_absolute_difference_as_percent_of_the_mean_size": 13.2, "mean_absolute_difference_in_changes_between_members_as_percent_of_their_mean_size": null}, "LDA against r²SCAN+rVV10": {"on_each_member's_sign": {"agree": 2, "disagree": 0}, "on_each_pair's_order": {"agree": 0, "disagree": 0, "too_close_to_tell": 1}, "mean_difference": -0.38, "mean_absolute_difference_as_percent_of_the_mean_size": 15.0, "mean_absolute_difference_in_changes_between_members_as_percent_of_their_mean_size": null}, "HSE06 against r²SCAN+rVV10": {"on_each_member's_sign": {"agree": 2, "disagree": 0}, "on_each_pair's_order": {"agree": 0, "disagree": 0, "too_close_to_tell": 1}, "mean_difference": 1.2, "mean_absolute_difference_as_percent_of_the_mean_size": 47.0, "mean_absolute_difference_in_changes_between_members_as_percent_of_their_mean_size": null}, "dielectric-dependent hybrid against r²SCAN+rVV10": {"on_each_member's_sign": {"agree": 2, "disagree": 0}, "on_each_pair's_order": {"agree": 0, "disagree": 0, "too_close_to_tell": 1}, "mean_difference": 1.01, "mean_absolute_difference_as_percent_of_the_mean_size": 39.8, "mean_absolute_difference_in_changes_between_members_as_percent_of_their_mean_size": null}}}]}